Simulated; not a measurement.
{"formula": "Pd3Te2", "space_group": "Cmcm", "property": "lattice thermal conductivity", "of": {"temperature_K": 300}, "method": {"name": "the phonons' Boltzmann equation with three-phonon, four-phonon and isotope scattering but none by electrons, and wave-like tunnelling between branches, on forces from r²SCAN", "program": "The DFT code, phono3py 4.13 and FourPhonon 1.3, with our own scripts for the force constants", "known_error": "In our tests near 300 K, some in PBEsol, crystals that were too anharmonic for this method or had imaginary modes came out at 0.3 to 4 times the measured value."}, "notes": ["In r²SCAN the crystal has no gap, or one of under 0.1 eV. Heat that electrons carry, which is most of a good metal's, is left out, and so is their scattering of phonons. In our test, InAs, InSb and black phosphorus, whose calculated gaps are under 0.1 eV, came within 13% of their measured conductivities. Cu, TiC and θ-TaN came within 15% of the lattice's part in published calculations that have that scattering, but W was 4 times as high. Al was about 2 to 3.5 times as high as published even without it. TiN, HfN, TaC and NbC, which were checked for their high values, were 4 to 9 times as high as published lattice parts.", "An element's sites are numbered in the order in which the structure lists them.", "The supercells' electrons are smeared by 0.2 eV, which weakens any anomaly that comes from the Fermi surface.", "Wavevectors q are in the reciprocal axes of the conventional cell.", "The values leave out spin–orbit coupling.", "The remaining notes are on the crystal's structure and ground state.", "A real form can lie above another if it is made at high pressure or temperature. DFT can also misrank two forms, as r²SCAN puts rutile above anatase, and hcp Co above bcc."], "caution": "Some of these results are doubtful; see the notes after them.", "values": {"conductivity_W_per_m_K": null}, "structure": {"cell": {"a": 3.895, "b": 12.776, "c": 7.969}, "sites": [["Pd", "4c", 0, 0.4666, 0.25], ["Pd", "8f", 0, 0.3371, 0.5684], ["Te", "4a", 0, 0, 0], ["Te", "4c", 0, 0.2587, 0.25]], "relaxed_in": "r²SCAN", "starting_structure": "a calculated one from the Materials Project"}, "ground_state": {"method": "r²SCAN", "program": "dft", "energy_above_hull_meV_per_atom": 63, "magnetic_order": "none"}, "notes_on_the_results": {"notes": ["The conductivity isn't settled, since at 300 K the calculated widths of its phonons are on average 8.2% of their frequencies, and we trust this perturbation theory only up to 8%. The fitted force constants give no imaginary phonon.", "The solution itself came to 0.72 W/(m K), as a mean over directions. That and the figures below may be far off, and count as no values. In our tests, crystals that were too anharmonic mostly came out at 0.4 to 0.9 times their measured conductivities, but CuI at 4 times. The force constants were fitted to the forces in 128 randomly displaced supercells, without the long-range forces of Born charges, which need a gap.", "By direction, the solution came to 0.67 W/(m K) along a, 0.65 along b and 0.85 along c.", "The heat capacity is 2.04 MJ/(m³ K). In displacements as large as classical thermal motion's, the cubic forces are 28% of the harmonic ones. The strongest bonds set that figure, which says little of a loosely held atom. Over all the modes, most of which carry little heat, the phonons' widths are on average 8.2% of their frequencies. Four-phonon collisions make 20% of the scattering of those that carry the heat.", "Half of the heat is carried by phonons below 36 cm⁻¹, and nine tenths below 110, in a spectrum that reaches 178. Half is carried by free paths of over 4.7 nm, in modes that hold 1.1% of the heat capacity. Half is carried by phonons that are faster than 1.6 km/s, and half by those that live longer than 2.8 ps. These medians follow whichever modes still carry the heat, so more scattering can raise them.", "By frequency, in steps of 20 cm⁻¹ from zero, the shares of the heat are 22, 33, 14, 13, 6, 7 and 4%, with 3% above 140. By branch, counted from the lowest at each wavevector, the first 6 carry 14, 22, 23, 4, 4 and 5%, and the other 24 together 27%.", "These are the 8 modes with the largest shares of the heat on this mesh of 910 wavevectors, each with its number of equivalent wavevectors, its frequency, speed and lifetime, and their joint share: branch 3 at q = (0, 1/5, 0), ×2, 20 cm⁻¹, 3.8 km/s, 28 ps, 5.4%; branch 3 at q = (0, 0, 1/7), ×2, 25 cm⁻¹, 4.1 km/s, 15 ps, 4.3%; branch 3 at q = (0, 1/5, 1/7), ×4, 32 cm⁻¹, 3.9 km/s, 8.7 ps, 3.5%; branch 3 at q = (1/13, 0, 0), ×2, 26 cm⁻¹, 3.8 km/s, 11 ps, 2.8%; branch 2 at q = (1/13, 1/5, 0), ×4, 15 cm⁻¹, 1.8 km/s, 22 ps, 2.1%; branch 3 at q = (1/13, 1/5, 0), ×4, 31 cm⁻¹, 3.5 km/s, 5.7 ps, 2.0%; branch 2 at q = (1/13, 1/5, 1/7), ×8, 18 cm⁻¹, 1.7 km/s, 12 ps, 1.8%; branch 1 at q = (0, 0, 1/7), ×2, 10 cm⁻¹, 1.6 km/s, 32 ps, 1.5%. The modes nearest Γ also stand for the longer waves that the mesh misses, so their shares, and those of the lowest frequencies, depend on the mesh. The four-phonon rates are sampled at random, so the lifetime and share of a mode that is scattered mostly that way can be far off.", "It would be 19% higher without four-phonon scattering, the same with one isotope of each element, and the same by relaxation times, which treat every collision as resisting the flow. Tunnelling between modes gives 29% of it, or 0.21 W/(m K), which is left out of the shares of the heat above. Our own correction for the longest sound waves, which phono3py's mesh samples poorly, gives 9% of the conductivity. In grains of 100 nm, whose walls scatter every phonon, it is 0.65 W/(m K), or 90% as much. Of the heat in those grains, tunnelling aside, half is carried below 43 cm⁻¹ and nine tenths below 113, and the lowest three branches carry 53%. With the bulk crystal's tunnelling, the conductivity within such a grain is 0.62 W/(m K) along a, 0.55 along b and 0.78 along c. Tunnelling isn't calculated again for the mean values without four-phonon scattering, with one isotope of each element and in grains, but is held at 0.21 W/(m K).", "By the fitted force constants, the lowest optical mode at Γ is 41 cm⁻¹, moving the atoms mostly along a, with 67% of its kinetic energy on Pd (37% on Pd1 and 30% on Pd2) and 33% on Te (22% on Te1 and 10% on Te2); and the lowest mode of the waves that double the cell, at q = (0, 0, 1/2), is 30 cm⁻¹, moving the atoms mostly along a, with 61% of its kinetic energy on Pd (56% on Pd2) and 39% on Te (28% on Te2 and 11% on Te1). Under 40 cm⁻¹ the fit can be off by tens of cm⁻¹, and can hide a weak instability.", "At 300 K its phonons are strongly damped. Heat then also shifts their frequencies, which is left out, and can change the value by a third or more.", "A separate calculation of its harmonic spectrum, by frozen waves, found no imaginary mode at its own wavevectors.", "The remaining notes are on the crystal's structure and ground state.", "The crystal lies 63 meV per atom above another structure of this formula, one from OQMD in space group R32."]}, "run_times": {"this_property": ["Drawing of randomly displaced supercells: 2 s on 4 vCPUs (AMD EPYC).", "r²SCAN single point, 132 runs: from 15 s (30 atoms, 3×3×3 k-mesh) to 93 s (50 atoms, 48 k-points) on 16 vCPUs (AMD EPYC), summing to 87 min.", "phono3py and FourPhonon, phonon Boltzmann transport with three-phonon scattering and randomly sampled four-phonon processes, after a fit of force constants to given forces (10 atoms, 910 three-phonon q-points): 5.0 min on 16 vCPUs (AMD EPYC).", "Together these used 25 vCPU-hours."]}}